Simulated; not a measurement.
{"formula": "YMg3", "space_group": "P6_3/mmc", "property": "orbital make-up of the electronic states", "method": {"name": "r²SCAN, with Löwdin's projections of the states", "program": "our DFT code", "known_error": "In our tests on 61 crystals, our DFT code and VASP agreed within 0.05 eV on a centre and 1 point on a share nine times in ten, but another choice of orbitals often changes a share by 10 to 60% of itself, and typically moves a centre by 0.1 eV, or by 0.3 for an early metal's d and 0.7 for a metal's p."}, "notes": ["Our DFT code projects the states on free atoms' orbitals, made orthogonal by Löwdin's method, and our own script averages over energy, so counts and shares are approximate.", "A shell's centre is the mean energy of the middle 80% of its filled states, over all its element's atoms, and its marks are the means around their 10% and 90% points. Its count includes its share of the bonds, so a formally empty shell has one too.", "Energies are from the Fermi level, and states are counted down to −17 eV. A shell may have gaps between its marks, so its centre is a mean and needn't be a level. Weight in a distant band can pull a mark far out, and the centre too.", "Densities of states are of both spins, and are converged to about 5%, except beside narrow peaks and in dips. Those at the Fermi level are averaged over about 0.1 eV, so beside a steep edge they take in its tail.", "The rest of the states lies in shells that aren't named, such as most elements' outer s, or in no orbital, as between the atoms. Most metals' empty p shells aren't projected on, so their neighbours' counts and shares take in part of that weight.", "The d shell of Y is wide enough to take in part of the neighbours' states, so its weight in the filled states and at the Fermi level can be too high."], "structure": {"cell": {"a": 6.694, "c": 5.166}, "sites": [["Y", "2c", "1/3", "2/3", 0.25], ["Mg", "6h", 0.8383, 0.6766, 0.25]], "relaxed_in": "r²SCAN", "starting_structure": "a calculated one from the Alexandria database"}, "values": {"filled_shells": {"Y 4d": {"electrons_per_atom": 2.9, "centre_eV": -1.07, "lower_mark_eV": -2.8, "upper_mark_eV": -0.1}}, "states_at_the_fermi_level_per_eV_per_atom": 0.77, "mean_states_per_eV_per_atom_in_ranges_from_the_fermi_level": {"−1.5 to 0 eV": 0.64, "−0.3 to 0 eV": 0.83, "0 to 0.3 eV": 0.64, "0 to 1.5 eV": 0.53}, "shares_at_the_fermi_level_percent": {"Y 4d": 66, "the rest": 34}, "states_at_the_fermi_level_per_eV_per_atom_of_its_element": {"Y 4d": 2.01}}, "ground_state": {"method": "r²SCAN", "program": "our DFT code", "energy_above_hull_meV_per_atom": 9, "magnetic_order": "none"}, "notes_on_the_results": {"notes": ["Within 1.5 eV of the Fermi level the density of states, per eV and atom and averaged over about 0.1 eV, is highest (0.86) at −0.30 eV. It stays above half of that from −1.48 to +0.58 eV. Within 1.5 eV of the Fermi level it is lowest (0.37) at +1.15 eV.", "The remaining notes are on the crystal's structure and ground state.", "The crystal's relaxation began in space group Cmcm with 8 atoms in the primitive cell, and ended within 0.03 Å of the higher symmetry of space group P6_3/mmc.", "The crystal lies 9 meV per atom above another structure of this formula, one from the Materials Project in space group Fm-3m."]}, "run_times": {"this_property": ["Our DFT code, r²SCAN single point with density of states (8 atoms, 252 k-points, 1,872-point k-mesh for the density of states): 16 s on 16 vCPUs (AMD EPYC)."]}}